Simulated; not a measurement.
{"formula": "BaNdGaO4", "space_group": "P2_12_12_1", "property": "dielectric response", "method": {"name": "r²SCAN perturbation theory, at 0 K", "program": "our DFT code", "known_error": "In our tests against measurements, in r²SCAN, electronic permittivities of main-group and closed-shell compounds were typically 4% too high (65 crystals), and static ones under 20 were 4% off (85, mostly measured at room temperature); in oxides with 4f in the core, three electronic ones were within 7% and four static ones under 30 were 1 to 22% off."}, "notes": ["The indices and the reflectance, at normal incidence, hold well below the gap and above the vibrations, and the polarisability is by Clausius and Mossotti's relation. A single permittivity is a mean over directions, and the single index and the reflectance follow from the mean electronic permittivity. The principal indices are listed lowest first, and the birefringence is their spread.", "Tensors have x along a and y in the plane of a and b, and a Born tensor is that of the atom at its site's listed position, with a row for each direction of the field. An element's sites are numbered in the structure's order.", "The listed frequencies are harmonic, at Γ and transverse, with each degenerate set given once. Stability away from Γ wasn't calculated.", "The static permittivity is for a cell that keeps its shape, so it leaves out any part from a piezoelectric strain.", "The remaining notes are on the crystal's structure and ground state.", "Nd is calculated as trivalent, with its 4f electrons held in the core, so their moment and levels are left out. Its PAW file is pslibrary's, regenerated with an added f projector that was set by agreement with VASP.", "The gap in r²SCAN is usually too narrow, but the 4f levels that are left out, above all Pr's and Tb's, can really lie inside a wide gap, and make the real one narrower still."], "structure": {"cell": {"a": 5.861, "b": 7.113, "c": 9.942}, "sites": [["Ba", "4a", 0.0058, 0.0797, 0.4211], ["Nd", "4a", 0.0136, 0.2476, 0.7996], ["Ga", "4a", 0.0134, 0.5347, 0.4172], ["O", "4a", 0.0009, 0.9017, 0.9227], ["O", "4a", 0.1648, 0.7504, 0.4707], ["O", "4a", 0.2436, 0.4469, 0.3036], ["O", "4a", 0.2445, 0.9859, 0.183]], "relaxed_in": "r²SCAN", "starting_structure": "a measured one from the Crystallography Open Database"}, "values": {"static_permittivity": 18.4, "electronic_permittivity": 4.06, "ionic_permittivity": 14.3, "refractive_index": 2.02, "principal_refractive_indices": [2.004, 2.019, 2.022], "birefringence": 0.018, "reflectance_below_the_gap": 0.113, "electronic_polarisability_Å3_per_formula_unit": 12.5, "static_permittivity_tensor": [[18.7, 0, 0], [0, 19.2, 0], [0, 0, 17.2]], "electronic_permittivity_tensor": [[4.02, 0, 0], [0, 4.09, 0], [0, 0, 4.08]], "born_charges_e": [{"site": "Ba", "mean": 2.72, "tensor": [[2.73, -0.07, 0.03], [-0.13, 2.83, 0.09], [-0.01, 0.1, 2.6]]}, {"site": "Nd", "mean": 4.02, "tensor": [[3.73, -0.01, 0.1], [0.12, 4.16, 0.11], [0.15, 0.16, 4.17]]}, {"site": "Ga", "mean": 2.79, "tensor": [[3.03, 0.08, -0.06], [0.08, 2.49, 0.19], [-0.06, 0.16, 2.86]]}, {"site": "O1", "mean": -2.38, "tensor": [[-1.96, 0.02, 0.07], [0, -2.38, -0.32], [0.01, -0.28, -2.8]]}, {"site": "O2", "mean": -2.35, "tensor": [[-2.21, -0.05, 0.43], [-0.18, -2.52, -0.06], [0.42, -0.06, -2.31]]}, {"site": "O3", "mean": -2.42, "tensor": [[-2.63, 0.34, 0.44], [0.32, -2.36, -0.34], [0.48, -0.26, -2.28]]}, {"site": "O4", "mean": -2.38, "tensor": [[-2.69, 0.11, -0.39], [-0.04, -2.22, 0.17], [-0.36, 0.14, -2.24]]}], "infrared_active_frequencies_cm-1": [73, 74, 77, 85, 89, 92, 100, 108, 115, 121, 122, 127, 130, 137, 154, 157, 162, 164, 168, 176, 187, 187, 188, 201, 202, 209, 210, 220, 222, 230, 247, 248, 264, 264, 277, 285, 305, 306, 307, 326, 329, 353, 376, 387, 399, 409, 431, 433, 553, 558, 566, 607, 608, 616, 631, 631, 671, 695, 700, 706], "permittivity_that_each_adds": [0.09, 0.18, 0.01, 0.24, 0.49, 0.11, 0.0, 1.62, 0.01, 0.01, 0.98, 0.02, 0.16, 0.07, 0.01, 0.89, 0.1, 0.01, 1.68, 0.41, 0.16, 0.59, 0.2, 0.44, 0.04, 0.93, 0.48, 0.07, 0.16, 0.06, 0.02, 0.0, 0.24, 0.09, 0.44, 0.03, 0.76, 0.45, 0.46, 0.21, 0.37, 0.11, 0.01, 0.01, 0.03, 0.01, 0.01, 0.14, 0.12, 0.03, 0.14, 0.06, 0.06, 0.01, 0.08, 0.16, 0.0, 0.0, 0.0, 0.0], "other_optical_frequencies_cm-1": [65, 81, 90, 106, 114, 119, 140, 159, 184, 196, 203, 248, 260, 284, 330, 344, 372, 550, 586, 622, 695], "highest_polar_longitudinal_frequency_cm-1": 709}, "ground_state": {"method": "r²SCAN", "program": "our DFT code", "energy_above_hull_meV_per_atom": 0, "magnetic_order_without_4f_moments": "none"}, "notes_on_the_results": {"notes": ["Of the 14.3 that the ions add to the mean permittivity, 1.68 comes from the vibration at 168 cm⁻¹ (kinetic energy 42% Ga, 30% O and 21% Ba) and 1.62 from that at 108 cm⁻¹ (62% Ba, 16% O and 13% Nd). The lowest vibration that adds 0.1 or more is at 74 cm⁻¹ (79% Ba), and adds 0.18. The polar vibrations' mean frequency, weighted by what each adds and taken over inverse squares, is 155 cm⁻¹.", "The lowest optical vibration's kinetic energy is 77% Ba and 14% O, and the highest one's 96% O."]}, "run_times": {"this_property": ["Our DFT code, r²SCAN DFPT Γ-point phonons, permittivity and Born charges with their ground state (28 atoms, 24 k-points, 96-point k-mesh for the field's response in a reduced basis): 17 min on 16 vCPUs (AMD EPYC)."]}}